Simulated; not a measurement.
{"formula": "C18H18N2O6", "space_group": "P-1", "property": "Bader charges", "method": {"name": "r²SCAN+rVV10, with Bader's analysis of the density", "program": "our DFT code", "known_error": "In our tests on over 100 crystals, our DFT code's and VASP's mean charges of an element differed by 0.01 e in the median, and by about 0.3 e at most, in perchlorates, where our DFT code's match a calculation with all the electrons."}, "notes": ["Sites are numbered by element in the order of the structure's list, and are given only where an element's atoms differ by 0.05 e or more.", "A Bader charge is not an oxidation state: in a salt it's usually smaller, and in an alloy it also counts how the atoms share the space.", "Our own script averages the atoms' charges, and gives any maximum of the density on a bond between two like atoms of a non-metal or metalloid to those atoms.", "The remaining notes are on the crystal's structure and ground state.", "In a crystal of molecules, the gap in r²SCAN+rVV10 was typically 35 to 45% narrower than by G₀W₀ in our tests."], "values": {"mean_charges_e": {"C": 0.4, "H": 0.16, "O": -1.22, "N": -1.33}, "charges_of_unlike_sites_e": {"C1": -0.05, "C2": 0.55, "C3": 0.55, "C4": -0.04, "C5": -0.01, "C6": -0.09, "C7": 1.03, "C8": 1.7, "C9": -0.04, "H1": 0.11, "H2": 0.08, "H3": 0.11, "H4": 0.63, "H5": 0.1, "H6": 0.13, "H7": 0.06, "H8": 0.09, "H9": 0.09, "O1": -1.24, "O2": -1.25, "O3": -1.19}, "mean_basin_volumes_Å3": {"C": 9.1, "H": 5.2, "O": 17.8, "N": 14.6}}, "structure": {"cell": {"a": 3.672, "b": 8.564, "c": 12.745, "alpha": 86.95, "beta": 89.36, "gamma": 82.51}, "sites": [["C", "2i", 0.0605, 0.2682, 0.2617], ["C", "2i", 0.0833, 0.4166, 0.7923], ["C", "2i", 0.14, 0.3831, 0.3273], ["C", "2i", 0.1055, 0.6841, 0.8348], ["C", "2i", 0.1738, 0.5234, 0.8624], ["C", "2i", 0.1508, 0.972, 0.8745], ["C", "2i", 0.2237, 0.8008, 0.9072], ["C", "2i", 0.3394, 0.841, 0.4173], ["C", "2i", 0.4205, 0.9346, 0.5069], ["H", "2i", 0.1276, 0.1444, 0.286], ["H", "2i", 0.1435, -0.0107, 0.1334], ["H", "2i", 0.1349, 0.2905, 0.8098], ["H", "2i", 0.1599, 0.6441, 0.3821], ["H", "2i", 0.2634, 0.3533, 0.4039], ["H", "2i", 0.3016, 0.4813, 0.9365], ["H", "2i", 0.2649, 0.042, 0.9316], ["H", "2i", 0.2692, 0.9951, 0.7969], ["H", "2i", 0.3468, 0.8929, 0.5852], ["O", "2i", 0.2224, 0.7076, 0.4483], ["O", "2i", 0.3771, 0.8854, 0.3254], ["O", "2i", 0.3837, 0.7535, 0.9885], ["N", "2i", 0.0669, 0.5369, 0.3011]], "relaxed_in": "r²SCAN+rVV10", "starting_structure": "a measured one from the Crystallography Open Database"}, "ground_state": {"method": "r²SCAN+rVV10", "program": "our DFT code", "energy_above_hull_meV_per_atom": 214, "magnetic_order": "none"}, "notes_on_the_results": {"notes": ["The remaining notes are on the crystal's structure and ground state.", "Its volume ends 10% smaller than in the measured structure from which it began. The calculation leaves out thermal and zero-point expansion."]}, "run_times": {"this_property": ["Our DFT code, r²SCAN+rVV10 single point with Bader charges (44 atoms, 108 k-points): 31 s on 16 vCPUs (Intel Xeon)."]}}